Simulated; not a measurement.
{"formula": "Ba5Te4S", "space_group": "Immm", "property": "relaxed structure and formation energy", "method": {"name": "r²SCAN+rVV10", "program": "dft", "known_error": "On compounds with a large volume per atom in our tests, it missed measured formation enthalpies by 0.06 eV per atom and volumes by 1.7% on average. Its competing phases and elements may have used any of our builds. Put on one zero, their energies agreed within 0.13 meV per atom in nine of ten, but about one magnetic run in fifty ended in another state."}, "notes": ["A learned potential took the relaxation's first steps, and DFT finished it. No distortion of lower symmetry was looked for, except any that an order of spins or orbitals brings, so the crystal may be unstable against one.", "The values with spin–orbit coupling rest on a further run, with no atom moved. All the others leave it out.", "The hull is built from a list of measured and predicted phases of these elements, in the same method. Most of those were relaxed by a learned potential and then loosely by DFT, which in a few left the potential's cell as it was.", "A label such as Ba1 counts that element's sites, in the structure's order.", "The formation energy is relative to bcc Ba, trigonal Te and orthorhombic S₈.", "Our list of phases has no other structure of this formula, so none was compared.", "The gap in r²SCAN+rVV10 is typically 20 to 30% too narrow, by our tests.", "With spin–orbit coupling a gap in r²SCAN+rVV10 is usually too narrow, so it needn't be nearer the real one than the gap without."], "structure": {"cell": {"a": 4.85, "b": 6.921, "c": 24.427}, "sites": [["Ba", "2a", 0, 0, 0], ["Ba", "4i", 0, 0, 0.2022], ["Ba", "4i", 0, 0, 0.4101], ["Te", "4j", 0.5, 0, 0.0996], ["Te", "4j", 0.5, 0, 0.3049], ["S", "2d", 0.5, 0, 0.5]], "relaxed_in": "r²SCAN+rVV10", "before_relaxation": {"source": "a calculated one from the Alexandria database", "space_group": "Immm", "cell": {"a": 4.897, "b": 6.994, "c": 24.695}, "sites": [["Ba", "2a", 0, 0, 0], ["Ba", "4i", 0, 0, 0.2021], ["Ba", "4i", 0, 0, 0.41], ["Te", "4j", 0.5, 0, 0.0995], ["Te", "4j", 0.5, 0, 0.3046], ["S", "2d", 0.5, 0, 0.5]]}}, "values": {"formation_energy_eV_per_atom": -2.151, "energy_above_hull_meV_per_atom": 30, "cohesive_energy_eV_per_atom": 4.57, "band_gap_eV": 1.88, "gap_is_direct": false, "least_direct_gap_eV": 2.0, "density_g_per_cm3": 4.98, "volume_Å3_per_atom": 41.0, "magnetic_order": "none", "formation_energy_with_spin_orbit_eV_per_atom": -2.146, "band_gap_with_spin_orbit_eV": 1.65, "least_direct_gap_with_spin_orbit_eV": 1.83, "dimensions_of_bonding": 3, "is_polar": false, "nearest_neighbours_Å": {"Ba–S": 3.27, "Ba–Te": 3.44}, "neighbours": {"Ba1": "4 Te at 3.44 Å and 2 S at 3.46 Å [BaTe₄S₂ octahedron]", "Ba2": "6 Te (2 at 3.46 and 4 at 3.49 Å) [BaTe₆ octahedron]", "Ba3": "2 S at 3.27 Å and 4 Te (2 at 3.47 and 2 at 3.53 Å) [BaS₂Te₄ octahedron, angles 87 to 96°]", "Te1": "6 Ba (2 at 3.44, 2 at 3.47 and 2 at 3.49 Å)", "Te2": "6 Ba (2 at 3.46, 2 at 3.49 and 2 at 3.53 Å)", "S": "6 Ba (4 at 3.27 and 2 at 3.46 Å)"}, "lowest_mixture_of_other_formulas": [{"formula": "BaTe", "space_group": "Fm-3m", "share_of_atoms": 0.8, "formation_energy_eV_per_atom": -2.114, "structure_is_from": "the Materials Project"}, {"formula": "BaS", "space_group": "Fm-3m", "share_of_atoms": 0.2, "formation_energy_eV_per_atom": -2.448, "structure_is_from": "the Materials Project"}], "energy_above_that_mixture_meV_per_atom": 30}, "notes_on_the_results": {"notes": ["Through their 4 Te and 2 S, Ba1 and Ba3 each share edges with 12 Ba, and corners with 6 Ba (Ba–S/Te–Ba 172 to 180°). Through its 6 Te, Ba2 shares edges with 12 Ba, and corners with 6 Ba (Ba–Te–Ba 174 to 179°).", "The relaxed crystal is itself among the listed phases, one from Alexandria.", "No moments survive from a start with parallel spins.", "The band gap is indirect, from Γ to the zone-boundary point k = (0.5, 0, 0.5). The least direct gap lies at the zone-boundary point k = (0, 0, 1). Here k is in the reciprocal axes of the conventional cell."]}, "run_times": {"relaxation_and_ground_state": ["The learned potential PET-MAD, first guess at the structure, which DFT may not use (10 atoms): 12 s on 4 vCPUs (AMD EPYC).", "r²SCAN+rVV10 single point, 2 runs (10 atoms): 7 s (15 k-points) and 23 s (25 k-points, spin-polarised) on 4 vCPUs.", "r²SCAN+rVV10 relaxation (10 atoms, 25 k-points, 5 steps): 28 s on 4 vCPUs (AMD EPYC).", "r²SCAN+rVV10 relaxation (10 atoms, 96 k-points, 2 steps): 10 s on 16 vCPUs (AMD EPYC).", "r²SCAN+rVV10 single point with band energies (10 atoms, 25 k-points, bands at 36 k-points): 10 s on 16 vCPUs (AMD EPYC).", "r²SCAN+rVV10 single point with band energies (10 atoms, 25 k-points, bands at 22 k-points): 13 s on 4 vCPUs (AMD EPYC).", "r²SCAN+rVV10+SOC single point with band energies, 2 runs (10 atoms, 15 k-points): 13 s (bands at 10 k-points) and 17 s (with a search for the band edges over many further k-points) on 16 vCPUs (AMD EPYC).", "Together these used 19 vCPU-minutes."]}}